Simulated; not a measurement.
{"formula": "Mg4TiZn5", "space_group": "P4/mmm", "property": "relaxed structure and formation energy", "method": {"name": "r²SCAN", "program": "dft", "known_error": "On alloys and other crystals with few anions or none in our tests, it missed measured formation enthalpies by 0.05 eV per atom and volumes by 1.5% on average. Its competing phases and elements may have used any of our builds. Put on one zero, their energies agreed within 0.13 meV per atom in nine of ten, but about one magnetic run in fifty ended in another state."}, "notes": ["The hull is built from a list of measured and predicted phases of these elements, in the same method. Most of those were relaxed by a learned potential and then loosely by DFT, which in a few left the potential's cell as it was.", "In our tests the cohesive energies of 22 transition metals missed by 0.4 eV per atom on average, and a compound carries its elements' errors in proportion.", "The states at the Fermi level are averaged over about 0.1 eV.", "A label such as Mg1 counts that element's sites, in the structure's order.", "The formation energy is relative to hcp Mg, ω-Ti (lower in r²SCAN than its usual form) and hcp Zn.", "Our list of phases has no other structure of this formula, so none was compared."], "values": {"formation_energy_eV_per_atom": -0.098, "energy_above_hull_meV_per_atom": 63, "cohesive_energy_eV_per_atom": 1.99, "band_gap_eV": 0.0, "states_at_fermi_level_per_eV_per_atom": 0.38, "unenhanced_sommerfeld_coefficient_mJ_per_K2_per_mol_of_atoms": 0.89, "density_g_per_cm3": 4.66, "volume_Å3_per_atom": 16.83, "magnetic_order": "none", "list_of_orders": [{"order": "no moments", "energy_meV_per_magnetic_atom": 0}, {"order": "parallel spins (0.6 μB on Ti)", "energy_meV_per_magnetic_atom": 8.4}, {"order": "spins opposed in all of the Ti–Ti pairs at 17.92 Å (0.7 μB on Ti)", "energy_meV_per_magnetic_atom": 10.9}], "dimensions_of_bonding": 3, "is_polar": false, "nearest_neighbours_Å": {"Ti–Zn": 2.73, "Mg–Zn": 2.82}, "neighbours": {"Mg1": "8 Zn (4 at 2.82 and 4 at 2.83 Å) and 4 Mg at 3.06 Å", "Mg2": "8 Zn (4 at 2.84 and 4 at 2.85 Å) and 4 Mg at 3.06 Å [cuboctahedron]", "Ti": "8 Zn at 2.73 Å and 4 Ti at 3.06 Å", "Zn1": "8 Mg at 2.85 Å and 4 Zn at 3.06 Å [cuboctahedron]", "Zn2": "4 Ti at 2.73 Å, 4 Mg at 2.82 Å and 4 Zn at 3.06 Å", "Zn3": "8 Mg (4 at 2.83 and 4 at 2.84 Å) and 4 Zn at 3.06 Å [cuboctahedron]"}, "shortest_distances_of_other_pairs_Å": {"Mg–Ti": 3.46}, "lowest_mixture_of_other_formulas": [{"formula": "MgZn2", "space_group": "P6_3/mmc", "share_of_atoms": 0.45, "formation_energy_eV_per_atom": -0.165, "structure_is_from": "the Materials Project"}, {"formula": "TiZn2", "space_group": "P6_3/mmc", "share_of_atoms": 0.3, "formation_energy_eV_per_atom": -0.29, "structure_is_from": "the Materials Project"}, {"formula": "Mg", "share_of_atoms": 0.25}], "energy_above_that_mixture_meV_per_atom": 63}, "structure": {"cell": {"a": 3.065, "c": 17.919}, "sites": [["Mg", "2g", 0, 0, 0.1934], ["Mg", "2g", 0, 0, 0.3968], ["Ti", "1a", 0, 0, 0], ["Zn", "1d", 0.5, 0.5, 0.5], ["Zn", "2h", 0.5, 0.5, 0.0924], ["Zn", "2h", 0.5, 0.5, 0.2946]], "relaxed_in": "r²SCAN", "before_relaxation": {"source": "a calculated one from the Alexandria database", "space_group": "P4/mmm", "cell": {"a": 3.063, "c": 18.528}, "sites": [["Mg", "2g", 0, 0, 0.1936], ["Mg", "2g", 0, 0, 0.3972], ["Ti", "1a", 0, 0, 0], ["Zn", "1d", 0.5, 0.5, 0.5], ["Zn", "2h", 0.5, 0.5, 0.0916], ["Zn", "2h", 0.5, 0.5, 0.2949]]}}, "notes_on_the_results": {"notes": ["DFT reaches this structure both by itself and after a learned potential has taken the relaxation's first steps. No distortion of lower symmetry was looked for, except any that an order of spins or orbitals brings, so the crystal may be unstable against one.", "This is the lowest state found from nine collinear starts. The list's distances and energies, per Ti, are from rougher runs with fewer k-points, on the structure relaxed from parallel spins."]}, "run_times": {"relaxation_and_ground_state": ["The learned potential PET-MAD, first guess at the structure, which DFT may not use (10 atoms): 16 s on 4 vCPUs (AMD EPYC).", "r²SCAN single point, 11 runs: from 9 s (10 atoms, 200 k-points, light settings) to 25 s (20 atoms, 98 k-points, spin-polarised, light settings) on 4 vCPUs (AMD EPYC), summing to 2.8 min.", "r²SCAN single point, 5 runs (spin-polarised, light settings): from 10 s (20 atoms, 128 k-points) to 33 s (40 atoms, 81 k-points) on 16 vCPUs (AMD EPYC), summing to 93 s.", "r²SCAN relaxation, 7 runs (10 atoms, 288 k-points, spin-polarised): from 10 s (2 steps) to 32 s (10 steps) on 16 vCPUs (AMD EPYC), summing to 2.4 min.", "r²SCAN relaxation, 3 runs (10 atoms, 98 k-points, spin-polarised): from 21 s (2 steps) to 43 s (6 steps) on 4 vCPUs (AMD EPYC), summing to 1.8 min.", "r²SCAN single point with band energies (10 atoms, 324 k-points, bands at 162 k-points): 12 s on 16 vCPUs (AMD EPYC).", "Together these used 85 vCPU-minutes."]}}